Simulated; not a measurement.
{"material": "amorphous SiO₂/largely crystalline HfO₂ with an oxide layer of 75% Po and 25% Ta", "family": "dipole layers between amorphous silica and largely crystalline hafnia", "design": {"dopant": "Po", "codopant": "Ta", "share": 25}, "added_cations_1e14_per_cm2": {"Po": 5.44, "Ta": 1.81}, "method": "Learned potentials made this structure. NEP89 quenched the two films, and PET-MAD relaxed them, and then, with every mass set to 25 u, melted the middle of the stack at 5000 K, held it at 3200 K for 4.5 ps, cooled it to 1400 K in 9 ps and then to 100 K, and relaxed it. r²SCAN at 500 eV (PAW, Γ point, dipole correction) then relaxed it for up to 12 steps, towards 0.12 eV/Å. Atoms tagged 0 stayed where the potentials put them, and those tagged 2 moved as one body. The undoped stacks' and crystalline oxides' values were calculated beforehand in the DFT code, with the same PAW files. A threshold shift is the vacuum step of a blank, which is the same stack with a layer of HfO₂, less this stack's.", "check_against_measurements": "This method missed its check: for six elements, differences between mean shifts were 0.32 V off, where 0.25 was allowed and predicting no change gives 0.44. That supports a large change's direction, and not its size. The other quantities are unchecked. No measured shift was compared for Po.", "limits": "There is no silicon channel, gate metal or fixed charge, and the layer was put at the interface by hand. The potentials have no explicit long-range electrostatics. PET-MAD's energies favour large dipoles more than r²SCAN's do, so it probably exaggerates differences between layers. The slab's free faces can set its gap. The melt's height is fixed by an assumed volume for each oxide, which the added thickness mostly repeats.", "note": "This is one small glass. Its step scatters from glass to glass by 0.6 to 1.2 V, depending on the layer, so only the mean of many is a prediction. A state's shares are as the DFT code divides it among the atoms, and another division would give other shares.", "zero_of_the_shifts": "The blank only adds HfO₂ to HfO₂, which should shift nothing, yet its vacuum step lies 0.26 ± 0.05 V from that of the stack with no layer, for an unknown cause. So the zero of these shifts is unsure by about that much, and those from the blank were mostly more negative than the measured ones.", "threshold_shift_of_all_cells_V": {"mean": -0.857, "standard_error": 0.063, "cells": 126, "mean_from_the_stack_with_no_layer": -0.587}, "r2SCAN": {"vacuum_step_hafnia_less_silica_eV": -1.236, "slab_gap_eV": 3.251, "highest_filled_state_shares": {"O": 0.96, "Si": 0.0, "Hf": 0.04, "Po": 0.0, "Ta": 0.0}, "lowest_empty_state_shares": {"O": 0.48, "Si": 0.04, "Hf": 0.01, "Po": 0.46, "Ta": 0.01}, "threshold_shift_V": -0.389, "largest_force_left_eV_per_angstrom": 0.053, "dopants": {"Po": {"effective_coordination_number": 4.06, "oxygen_bond_angstrom": 2.123, "share_of_its_oxygens_on_Si": 0.5, "share_of_its_oxygens_on_Hf": 0.42}, "Ta": {"effective_coordination_number": 4.89, "oxygen_bond_angstrom": 1.928, "share_of_its_oxygens_on_Si": 0.18, "share_of_its_oxygens_on_Hf": 0.82}}, "Si_O_Si_bridges": 39, "oxygens_on_one_Si": 19, "O_O_bonds": 0}, "structure_from_the_learned_potentials": {"cell_angstrom": [10.5, 10.5, 30.0], "elements": "O Si O O O O O O O O O O O Si Si Si O O Si Si O O O O Si Si O Si Si O Si O Si O O O O Si O Si Si O O O Si O O O O O Si O O O O O O O Si O Si O Si O O Si Si Si Si O O O O Hf O O O Hf O O O Hf O O Hf O O Hf Hf O O Hf O O O O Hf O O O O Hf Hf O Hf O Hf Hf O Hf O O O Hf O O Hf O O Hf O O O Hf Hf O Hf O O O O Hf Hf O O Hf O O O O O Hf O O O Po O O Po O O Po O O Po Po Po O O Ta O Ta O O O O O O O", "tags": "1001100011101111001100100000111001101100011111010110100111100001110011001211212221112211222111111221212222212112122211212211211122122112211122211111111111111111111111111", "positions_angstrom": [[2.297, 6.515, 18.921], [8.002, 7.991, 6.187], [7.133, 3.147, 7.558], [7.857, 6.507, 9.62], [3.952, 3.691, 10.188], [8.863, 3.274, 5.65], [6.727, 7.056, 5.8], [1.797, 2.548, 8.637], [2.798, 5.57, 13.804], [4.013, 7.762, 13.721], [5.015, 5.954, 10.203], [3.029, 1.208, 6.723], [9.279, 1.907, 11.99], [5.941, 0.342, 11.898], [4.971, 2.909, 16.133], [4.424, 2.942, 19.877], [7.755, 9.486, 5.526], [6.931, 1.698, 5.301], [4.089, 6.293, 14.434], [4.828, 8.344, 12.445], [6.109, 5.636, 7.933], [7.339, 0.576, 7.662], [0.039, 3.729, 10.259], [2.779, 5.827, 8.539], [5.842, 5.8, 6.346], [6.678, 1.872, 8.428], [9.803, 2.257, 8.106], [6.895, 0.259, 6.103], [4.87, 9.218, 9.667], [0.496, 4.838, 12.795], [2.098, 4.862, 12.544], [10.271, 7.116, 8.318], [10.006, 3.238, 6.788], [2.509, 5.633, 11.16], [4.286, 4.526, 20.227], [5.298, 10.439, 6.105], [5.52, 5.588, 14.136], [7.904, 2.369, 11.295], [10.113, 4.796, 7.233], [2.876, 5.554, 6.939], [8.895, 7.682, 8.977], [7.431, 1.873, 9.842], [7.849, 3.972, 11.138], [5.652, 10.457, 10.32], [8.747, 9.06, 11.701], [1.314, 1.19, 12.554], [8.03, 8.326, 7.772], [3.623, 3.6, 16.754], [1.516, 6.285, 6.354], [4.39, 1.327, 11.991], [0.006, 0.857, 11.729], [4.183, 9.732, 8.271], [6.714, 1.813, 12.27], [0.881, 2.665, 6.138], [4.234, 6.1, 6.216], [9.14, 8.731, 10.145], [6.161, 7.419, 12.237], [4.083, 8.548, 10.979], [3.544, 5.241, 9.933], [3.01, 3.944, 6.746], [10.464, 6.344, 6.894], [6.355, 4.455, 5.531], [4.367, 0.51, 7.309], [7.476, 9.997, 11.929], [0.313, 1.02, 10.156], [6.211, 6.524, 9.277], [2.219, 2.569, 7.057], [7.271, 3.165, 5.945], [0.35, 2.428, 9.349], [5.857, 8.076, 9.11], [9.401, 7.14, 5.888], [5.075, 1.674, 8.211], [8.452, 6.756, 18.258], [9.141, 10.212, 24.271], [1.292, 2.041, 15.157], [0.592, 2.743, 20.935], [5.64, 8.749, 22.877], [9.072, 7.131, 20.128], [2.141, 0.972, 22.691], [2.141, 3.497, 22.879], [7.391, 1.006, 24.646], [1.885, 2.513, 17.093], [3.192, 8.81, 17.889], [8.651, 8.99, 19.29], [7.39, 7.63, 23.167], [3.889, 6.256, 24.638], [3.813, 6.292, 16.049], [10.019, 3.242, 19.098], [2.141, 10.214, 24.272], [3.892, 9.064, 24.698], [9.139, 0.966, 22.688], [4.234, 0.073, 18.119], [7.271, 7.112, 20.958], [1.327, 4.487, 16.038], [5.235, 9.821, 12.988], [8.808, 1.635, 19.384], [7.187, 2.19, 18.09], [3.891, 1.006, 24.642], [2.141, 8.747, 22.88], [1.642, 9.67, 14.657], [5.641, 6.223, 22.686], [2.2, 8.557, 19.799], [3.89, 2.381, 23.172], [9.14, 3.492, 22.882], [5.641, 4.966, 24.268], [7.388, 3.816, 24.697], [3.889, 7.632, 23.169], [9.013, 0.293, 15.639], [7.39, 9.064, 24.694], [7.494, 8.632, 17.461], [1.494, 4.185, 18.529], [0.392, 3.813, 24.697], [10.005, 5.198, 19.958], [5.642, 10.215, 24.271], [9.142, 8.743, 22.879], [0.388, 6.254, 24.647], [10.017, 10.432, 18.901], [3.874, 7.495, 20.899], [9.144, 6.216, 22.686], [2.027, 1.272, 20.505], [2.135, 6.22, 22.688], [3.891, 3.816, 24.697], [3.393, 2.131, 18.849], [1.649, 9.15, 16.603], [0.39, 7.627, 23.172], [8.036, 0.381, 17.355], [5.372, 6.252, 20.562], [0.923, 1.538, 18.721], [0.391, 9.063, 24.699], [7.39, 6.257, 24.638], [5.919, 2.412, 19.579], [2.14, 4.964, 24.27], [7.39, 2.379, 23.172], [0.602, 7.37, 20.891], [2.798, 0.578, 16.731], [0.391, 2.378, 23.171], [5.64, 3.498, 22.877], [0.804, 10.137, 20.507], [8.402, 5.158, 13.272], [8.599, 5.135, 15.976], [5.643, 0.972, 22.69], [9.141, 4.964, 24.271], [0.388, 1.004, 24.643], [1.304, 7.146, 16.387], [10.17, 2.871, 17.036], [1.562, 5.284, 20.468], [3.362, 10.243, 19.952], [8.805, 7.632, 12.477], [2.59, 0.885, 14.071], [5.853, 9.434, 18.09], [8.491, 2.091, 15.029], [9.466, 5.224, 11.393], [8.15, 3.953, 18.469], [0.715, 8.76, 18.445], [9.813, 3.726, 15.122], [4.728, 3.268, 12.219], [7.344, 6.82, 13.87], [5.979, 5.864, 18.744], [6.287, 3.762, 16.729], [2.27, 5.733, 17.012], [0.026, 10.411, 16.822], [7.22, 5.465, 17.35], [5.414, 1.527, 17.004], [4.777, 2.608, 14.58], [8.149, 9.043, 15.56], [10.035, 9.903, 12.228], [3.76, 2.234, 21.167], [6.665, 7.022, 16.453], [2.706, 3.351, 12.613]]}, "structure_after_r2SCAN": {"cell_angstrom": [10.5, 10.5, 30.0], "elements": "O Si O O O O O O O O O O O Si Si Si O O Si Si O O O O Si Si O Si Si O Si O Si O O O O Si O Si Si O O O Si O O O O O Si O O O O O O O Si O Si O Si O O Si Si Si Si O O O O Hf O O O Hf O O O Hf O O Hf O O Hf Hf O O Hf O O O O Hf O O O O Hf Hf O Hf O Hf Hf O Hf O O O Hf O O Hf O O Hf O O O Hf Hf O Hf O O O O Hf Hf O O Hf O O O O O Hf O O O Po O O Po O O Po O O Po Po Po O O Ta O Ta O O O O O O O", "tags": "1001100011101111001100100000111001101100011111010110100111100001110011001211212221112211222111111221212222212112122211212211211122122112211122211111111111111111111111111", "positions_angstrom": [[1.864, 6.998, 18.839], [8.002, 7.991, 6.187], [7.133, 3.147, 7.558], [7.848, 6.514, 9.627], [3.915, 3.713, 10.222], [8.863, 3.274, 5.65], [6.727, 7.056, 5.8], [1.797, 2.548, 8.637], [2.631, 5.798, 13.789], [3.908, 7.944, 13.721], [5.002, 5.958, 10.204], [3.029, 1.208, 6.723], [9.27, 1.966, 12.004], [5.921, 0.422, 11.869], [4.826, 3.138, 15.983], [4.061, 3.425, 19.747], [7.755, 9.486, 5.526], [6.931, 1.698, 5.301], [3.912, 6.496, 14.473], [4.761, 8.45, 12.445], [6.109, 5.636, 7.933], [7.339, 0.576, 7.662], [0.014, 3.764, 10.232], [2.779, 5.827, 8.539], [5.842, 5.8, 6.346], [6.678, 1.872, 8.428], [9.803, 2.257, 8.106], [6.895, 0.259, 6.103], [4.857, 9.242, 9.67], [0.432, 4.846, 12.741], [2.047, 4.958, 12.559], [10.271, 7.116, 8.318], [10.006, 3.238, 6.788], [2.475, 5.671, 11.15], [3.863, 5.016, 20.081], [5.298, 10.439, 6.105], [5.341, 5.767, 14.262], [7.898, 2.4, 11.285], [10.113, 4.796, 7.233], [2.876, 5.554, 6.939], [8.895, 7.682, 8.977], [7.427, 1.892, 9.841], [7.852, 4.002, 11.111], [5.636, 10.492, 10.304], [8.741, 9.127, 11.699], [1.331, 1.357, 12.407], [8.03, 8.326, 7.772], [3.381, 3.742, 16.36], [1.516, 6.285, 6.354], [4.393, 1.422, 11.958], [-0.008, 0.915, 11.697], [4.183, 9.732, 8.271], [6.706, 1.883, 12.262], [0.881, 2.665, 6.138], [4.234, 6.1, 6.216], [9.146, 8.718, 10.158], [6.058, 7.472, 12.249], [4.033, 8.618, 10.971], [3.521, 5.253, 9.938], [3.01, 3.944, 6.746], [10.464, 6.344, 6.894], [6.355, 4.455, 5.531], [4.367, 0.51, 7.309], [7.486, 10.097, 11.885], [0.242, 1.037, 10.117], [6.195, 6.533, 9.274], [2.219, 2.569, 7.057], [7.271, 3.165, 5.945], [0.343, 2.452, 9.336], [5.853, 8.09, 9.14], [9.401, 7.14, 5.888], [5.075, 1.674, 8.211], [8.102, 7.137, 18.179], [8.738, 10.732, 24.123], [1.011, 2.375, 15.02], [0.28, 3.252, 20.784], [5.238, 9.269, 22.73], [8.717, 7.539, 20.062], [1.738, 1.492, 22.543], [1.738, 4.017, 22.731], [6.988, 1.526, 24.499], [1.61, 2.934, 16.94], [2.884, 9.203, 17.804], [8.377, 9.376, 19.173], [6.987, 8.15, 23.02], [3.486, 6.777, 24.491], [3.49, 6.606, 16.063], [9.732, 3.699, 18.975], [1.738, 10.734, 24.124], [3.489, 9.584, 24.551], [8.736, 1.486, 22.54], [3.932, 0.436, 18.054], [6.867, 7.601, 20.809], [1.059, 4.898, 15.94], [5.254, 9.904, 12.972], [8.519, 2.09, 19.314], [6.889, 2.591, 18.092], [3.488, 1.526, 24.494], [1.738, 9.267, 22.732], [1.592, 9.98, 14.537], [5.238, 6.743, 22.538], [1.795, 9.021, 19.722], [3.488, 2.902, 23.024], [8.738, 4.012, 22.735], [5.238, 5.486, 24.12], [6.985, 4.336, 24.55], [3.486, 8.153, 23.021], [8.621, 0.683, 15.545], [6.987, 9.584, 24.546], [7.171, 8.993, 17.39], [1.225, 4.634, 18.41], [-0.011, 4.333, 24.55], [9.718, 5.649, 19.838], [5.239, 10.735, 24.123], [8.739, 9.263, 22.732], [-0.015, 6.774, 24.5], [9.671, 10.876, 18.723], [3.469, 7.958, 20.762], [8.741, 6.736, 22.539], [1.666, 1.723, 20.368], [1.732, 6.741, 22.541], [3.488, 4.336, 24.549], [3.097, 2.594, 18.688], [1.374, 9.597, 16.487], [-0.013, 8.147, 23.025], [7.775, 0.768, 17.322], [4.991, 6.744, 20.438], [0.613, 1.959, 18.574], [-0.012, 9.583, 24.551], [6.987, 6.777, 24.491], [5.586, 2.935, 19.53], [1.737, 5.485, 24.123], [6.987, 2.899, 23.025], [0.206, 7.873, 20.781], [2.523, 0.964, 16.643], [-0.012, 2.898, 23.024], [5.238, 4.019, 22.729], [0.421, 10.613, 20.382], [8.289, 5.287, 13.204], [8.254, 5.532, 15.833], [5.24, 1.492, 22.542], [8.738, 5.484, 24.123], [-0.014, 1.524, 24.495], [0.904, 7.601, 16.246], [9.867, 3.299, 16.936], [1.243, 5.733, 20.369], [2.998, 10.699, 19.854], [8.732, 7.741, 12.53], [2.423, 1.253, 14.06], [5.549, 9.785, 18.074], [8.182, 2.51, 14.929], [9.441, 5.25, 11.336], [7.853, 4.375, 18.386], [0.398, 9.251, 18.3], [9.499, 4.1, 15.029], [4.741, 3.341, 12.222], [7.241, 6.948, 13.874], [5.644, 6.228, 18.655], [6.022, 4.08, 16.681], [1.853, 6.222, 16.939], [-0.283, 10.833, 16.593], [6.884, 5.836, 17.279], [5.209, 1.82, 16.96], [4.901, 2.748, 14.439], [7.8, 9.417, 15.483], [10.042, 9.967, 12.213], [3.371, 2.732, 21.023], [6.341, 7.394, 16.365], [2.754, 3.5, 12.731]]}, "run_times": ["melt and quench of 2 cells with the learned potential PET-MAD, 64 runs (169 atoms): 2,143 to 4,948 s each on 4 vCPUs (AMD EPYC, Intel Xeon).", "r²SCAN relaxation, 128 runs (169 atoms): 543 to 2,041 s each on 16 vCPUs (AMD EPYC, Intel Xeon).", "HSE06 single point, 4 runs (169 atoms): 779 to 1,603 s each on 16 vCPUs (AMD EPYC)."]}